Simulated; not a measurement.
{"series": "H beside N on the O site of amorphous In₃GaZn₂O₈ in a stack of amorphous HfO₂ on amorphous In₃GaZn₂O₈, by its depth at interface 1, amorphous In₃GaZn₂O₈ under amorphous HfO₂", "what_changes": "its depth, and with it the local bonds and strain, which differ from site to site", "about": "These values are gathered from the members' own records, and the series may have further members that aren't given here. A pair of members is compared in the methods that have both. The methods disagree on it if two put it in opposite orders, each by more than any stated margin, and it's otherwise too close to tell if one is within that margin. Signs are counted likewise. A percentage is null where the mean size is within the margin. Agreement between methods doesn't show that they're right.", "quantities": [{"quantity": "the binding energy against the free atoms or radicals, in eV, with the Fermi level at mid-gap in amorphous In₃GaZn₂O₈", "methods_and_checks": ["Plane-wave PAW DFT, with waves that fade out about a cutoff of 510 eV and end at 561, the one k-point (¼, ¼, ¼) and 0.01 eV of Gaussian smearing. The meta-GGA r²SCAN and the screened hybrid HSE06 each relaxed all the atoms, at a fixed lattice. The learned potential PET-MAD proposed the forms. Each defect is in its lowest held charge, and a group such as OH is whole unless a note says otherwise. A layer's band edges are calculated apart, in the same functional on a k-mesh, and lined up by the potential at its inner atoms. They are the bulk material's, and lack a thin layer's confinement, though a monolayer's are those of the lone sheet. A crystal's have r²SCAN's shift from spin–orbit coupling, which nothing else has, and a glass's lie in the tails of its bands. Against 10 measured activation energies of H₂'s reaction with dangling bonds and of the H's loss, with zero-point terms, HSE06 was 0.35 eV off on average (16% of their size). That missed our marks, but beat predicting no change between like cases. The others' mean misses were: HISS 0.36 eV (17%), r²SCAN 0.39 eV (18%). At the Si and Ge of a channel, its barriers counted from H₂ in the gas were on average 0.33 eV too low (21%), and its energies to free an H atom 0.48 eV too high (18%). Some of the measured barriers count from H₂ dissolved in the oxide, which could move that first error by 0.1 eV (6%) either way. Those are all in Si, SiGe, SiC or SiO₂, and no other material's, passivant's or step's energy was checked. r²SCAN's anharmonic X–H stretches were on average 2.6% from 12 measured ones, some of them on free surfaces. That failed our check, as it did no better between like cases than predicting no change. Against 10 measured levels of dangling bonds at Si and SiC under SiO₂, HSE06 was 0.58 eV off on average (28% of the gap). That failed our check, as it did no better between like cases than predicting no change. On Si its +1/0 levels were on average 0.31 eV too low (28%), and its 0/−1 levels 0.13 eV too high (12%). On SiC those of a C adatom over a second-layer C, which may not be the measured centre, were 2.01 eV too high (62%). Against 46 measured levels of main-group defects in bulk crystals, placed in the middle of such stacks' channels, HSE06 gave a value for 43, and was 0.13 eV off on average (7% of the gap). That missed our marks, but beat predicting no change between like cases. Against 24 measured levels of transition metals placed likewise, HSE06 was 0.18 eV off on average (13% of the gap). That passed our check. Against 9 measured levels in insulators, which are less surely assigned, HSE06 gave a value for 7, and was 0.54 eV off on average (8% of the insulator's calculated gap), mostly too low. That missed our marks, but beat predicting no change between like cases. Against 36 measured valence offsets at insulators, HSE06 was 0.73 eV off on average (36% of their size), mostly too low. That missed our marks, but beat predicting no change between like cases. HSE06's isotropic hyperfine couplings were a median of 22% from 9 measured ones. That missed our marks, but beat predicting no change between like cases."], "members": [{"member": "at a depth of 0.5 Å (O257, which was bonded to one Ga, one Hf and one Zn)", "note": "At mid-gap HSE06 has the charge +5 when bare, and +6 with the passivant. In HSE06's charge +6, +5, +4, +3, +2 and +1 the passivant isn't bonded to N261, as it is in the rest. A level between the two sorts moves the passivant, which may have a barrier. Bare: In HSE06 these atoms have left their sites in the clean stack, by up to 3.3 Å: in charge +5, +4 and +3, N261, Ga11 and O201; in charge +2, O201 and O210; in charge −1, Ga11 and Zn51. The energies and levels of such a charge include that rearrangement. Bare: In HSE06's charge +5 and +4 the stack has rebonded well beyond the defect, and an atom over 5 Å away has moved by over 1 Å. Its energy and levels include that rearrangement. With the passivant: In r²SCAN charge +4 lies 0.38 eV lower, by its relaxation alone, once the defect has moved to a site nearby, which isn't counted here. With the passivant: In HSE06 these atoms have left their sites in the clean stack, by up to 3.3 Å: in charge +6, +5 and +4, N261, Ga11 and O201; in charge +3 and +2, O201. The energies and levels of such a charge include that rearrangement. ", "r²SCAN": 4.58}, {"member": "at a depth of 2.6 Å (O114, which was bonded to three In and one Zn)", "note": "At mid-gap HSE06 has the charge +5 when bare, and +5 with the passivant. In HSE06's charge +6, +5, +4, +3 and +1 the passivant isn't bonded to N261, as it is in the rest. A level between the two sorts moves the passivant, which may have a barrier. Bare: In HSE06 these atoms have left their sites in the clean stack, by up to 3.1 Å: in charge +5, N261, O113, O121, O209 and O250; in charge +4 and +3, N261, O113, O121 and O209; in charge +2, O209; in charge +1, N261. The energies and levels of such a charge include that rearrangement. Bare: In HSE06's charge +5, +4 and +3 the stack has rebonded well beyond the defect, and an atom over 5 Å away has moved by over 1 Å. Its energy and levels include that rearrangement. With the passivant: In r²SCAN charge +5 lies 0.35 eV lower, by its relaxation alone, once the defect has moved to a site nearby, which isn't counted here. With the passivant: In HSE06 these atoms have left their sites in the clean stack, by up to 2.2 Å: in charge +6, N261, O113, O121, O209 and O250; in charge +5 and +4, N261, O113, O121 and O209; in charge +3, N261, O121, O209 and O250; in charge +2, O121, O209 and O250. The energies and levels of such a charge include that rearrangement. With the passivant: In charge +1 the atoms ended in different forms in HSE06 and r²SCAN, so part of their difference is one of structure. With the passivant: In HSE06's charge +2 the stack has rebonded well beyond the defect, and an atom over 5 Å away has moved by over 1 Å. Its energy and levels include that rearrangement. "}, {"member": "at a depth of 6.4 Å (O65, which was bonded to two In, one Ga and one Zn)", "note": "At mid-gap HSE06 has the charge +4 when bare, and +3 with the passivant. In HSE06's charge +6, +5, +4, +3, +2 and +1 the passivant isn't bonded to N261, as it is in the rest. A level between the two sorts moves the passivant, which may have a barrier. Bare: In HSE06 these atoms have left their sites in the clean stack, by up to 2.3 Å: in charge +5 and +4, N261 and O121; in charge +3, +2 and +1, N261. The energies and levels of such a charge include that rearrangement. With the passivant: In HSE06 these atoms have left their sites in the clean stack, by up to 2.3 Å: in charge +6 and +5, N261 and O121; in charge +4 and +2, Zn56 and O83; in charge +3, N261. The energies and levels of such a charge include that rearrangement. With the passivant: In charge +1 the atoms ended in different forms in HSE06 and r²SCAN, so part of their difference is one of structure. ", "HSE06": 3.33, "HISS": 3.58, "r²SCAN": 3.62}]}, {"quantity": "the energy that passivation takes up, in eV, with atoms exchanged with their elements and the Fermi level at mid-gap in amorphous In₃GaZn₂O₈", "methods_and_checks": ["Plane-wave PAW DFT, with waves that fade out about a cutoff of 510 eV and end at 561, the one k-point (¼, ¼, ¼) and 0.01 eV of Gaussian smearing. The meta-GGA r²SCAN and the screened hybrid HSE06 each relaxed all the atoms, at a fixed lattice. The learned potential PET-MAD proposed the forms. Each defect is in its lowest held charge, and a group such as OH is whole unless a note says otherwise. A layer's band edges are calculated apart, in the same functional on a k-mesh, and lined up by the potential at its inner atoms. They are the bulk material's, and lack a thin layer's confinement, though a monolayer's are those of the lone sheet. A crystal's have r²SCAN's shift from spin–orbit coupling, which nothing else has, and a glass's lie in the tails of its bands. Against 10 measured activation energies of H₂'s reaction with dangling bonds and of the H's loss, with zero-point terms, HSE06 was 0.35 eV off on average (16% of their size). That missed our marks, but beat predicting no change between like cases. The others' mean misses were: HISS 0.36 eV (17%), r²SCAN 0.39 eV (18%). At the Si and Ge of a channel, its barriers counted from H₂ in the gas were on average 0.33 eV too low (21%), and its energies to free an H atom 0.48 eV too high (18%). Some of the measured barriers count from H₂ dissolved in the oxide, which could move that first error by 0.1 eV (6%) either way. Those are all in Si, SiGe, SiC or SiO₂, and no other material's, passivant's or step's energy was checked. r²SCAN's anharmonic X–H stretches were on average 2.6% from 12 measured ones, some of them on free surfaces. That failed our check, as it did no better between like cases than predicting no change. Against 10 measured levels of dangling bonds at Si and SiC under SiO₂, HSE06 was 0.58 eV off on average (28% of the gap). That failed our check, as it did no better between like cases than predicting no change. On Si its +1/0 levels were on average 0.31 eV too low (28%), and its 0/−1 levels 0.13 eV too high (12%). On SiC those of a C adatom over a second-layer C, which may not be the measured centre, were 2.01 eV too high (62%). Against 46 measured levels of main-group defects in bulk crystals, placed in the middle of such stacks' channels, HSE06 gave a value for 43, and was 0.13 eV off on average (7% of the gap). That missed our marks, but beat predicting no change between like cases. Against 24 measured levels of transition metals placed likewise, HSE06 was 0.18 eV off on average (13% of the gap). That passed our check. Against 9 measured levels in insulators, which are less surely assigned, HSE06 gave a value for 7, and was 0.54 eV off on average (8% of the insulator's calculated gap), mostly too low. That missed our marks, but beat predicting no change between like cases. Against 36 measured valence offsets at insulators, HSE06 was 0.73 eV off on average (36% of their size), mostly too low. That missed our marks, but beat predicting no change between like cases. HSE06's isotropic hyperfine couplings were a median of 22% from 9 measured ones. That missed our marks, but beat predicting no change between like cases."], "members": [{"member": "at a depth of 0.5 Å (O257, which was bonded to one Ga, one Hf and one Zn)", "note": "At mid-gap HSE06 has the charge +5 when bare, and +6 with the passivant. In HSE06's charge +6, +5, +4, +3, +2 and +1 the passivant isn't bonded to N261, as it is in the rest. A level between the two sorts moves the passivant, which may have a barrier. Bare: In HSE06 these atoms have left their sites in the clean stack, by up to 3.3 Å: in charge +5, +4 and +3, N261, Ga11 and O201; in charge +2, O201 and O210; in charge −1, Ga11 and Zn51. The energies and levels of such a charge include that rearrangement. Bare: In HSE06's charge +5 and +4 the stack has rebonded well beyond the defect, and an atom over 5 Å away has moved by over 1 Å. Its energy and levels include that rearrangement. With the passivant: In r²SCAN charge +4 lies 0.38 eV lower, by its relaxation alone, once the defect has moved to a site nearby, which isn't counted here. With the passivant: In HSE06 these atoms have left their sites in the clean stack, by up to 3.3 Å: in charge +6, +5 and +4, N261, Ga11 and O201; in charge +3 and +2, O201. The energies and levels of such a charge include that rearrangement. ", "r²SCAN": -2.24}, {"member": "at a depth of 2.6 Å (O114, which was bonded to three In and one Zn)", "note": "At mid-gap HSE06 has the charge +5 when bare, and +5 with the passivant. In HSE06's charge +6, +5, +4, +3 and +1 the passivant isn't bonded to N261, as it is in the rest. A level between the two sorts moves the passivant, which may have a barrier. Bare: In HSE06 these atoms have left their sites in the clean stack, by up to 3.1 Å: in charge +5, N261, O113, O121, O209 and O250; in charge +4 and +3, N261, O113, O121 and O209; in charge +2, O209; in charge +1, N261. The energies and levels of such a charge include that rearrangement. Bare: In HSE06's charge +5, +4 and +3 the stack has rebonded well beyond the defect, and an atom over 5 Å away has moved by over 1 Å. Its energy and levels include that rearrangement. With the passivant: In r²SCAN charge +5 lies 0.35 eV lower, by its relaxation alone, once the defect has moved to a site nearby, which isn't counted here. With the passivant: In HSE06 these atoms have left their sites in the clean stack, by up to 2.2 Å: in charge +6, N261, O113, O121, O209 and O250; in charge +5 and +4, N261, O113, O121 and O209; in charge +3, N261, O121, O209 and O250; in charge +2, O121, O209 and O250. The energies and levels of such a charge include that rearrangement. With the passivant: In charge +1 the atoms ended in different forms in HSE06 and r²SCAN, so part of their difference is one of structure. With the passivant: In HSE06's charge +2 the stack has rebonded well beyond the defect, and an atom over 5 Å away has moved by over 1 Å. Its energy and levels include that rearrangement. "}, {"member": "at a depth of 6.4 Å (O65, which was bonded to two In, one Ga and one Zn)", "note": "At mid-gap HSE06 has the charge +4 when bare, and +3 with the passivant. In HSE06's charge +6, +5, +4, +3, +2 and +1 the passivant isn't bonded to N261, as it is in the rest. A level between the two sorts moves the passivant, which may have a barrier. Bare: In HSE06 these atoms have left their sites in the clean stack, by up to 2.3 Å: in charge +5 and +4, N261 and O121; in charge +3, +2 and +1, N261. The energies and levels of such a charge include that rearrangement. With the passivant: In HSE06 these atoms have left their sites in the clean stack, by up to 2.3 Å: in charge +6 and +5, N261 and O121; in charge +4 and +2, Zn56 and O83; in charge +3, N261. The energies and levels of such a charge include that rearrangement. With the passivant: In charge +1 the atoms ended in different forms in HSE06 and r²SCAN, so part of their difference is one of structure. ", "HISS": -1.32, "r²SCAN": -1.29}]}, {"quantity": "the level +6/+5 with the passivant, in eV over the valence edge of amorphous In₃GaZn₂O₈", "methods_and_checks": ["Plane-wave PAW DFT, with waves that fade out about a cutoff of 510 eV and end at 561, the one k-point (¼, ¼, ¼) and 0.01 eV of Gaussian smearing. The meta-GGA r²SCAN and the screened hybrid HSE06 each relaxed all the atoms, at a fixed lattice. The learned potential PET-MAD proposed the forms. Each defect is in its lowest held charge, and a group such as OH is whole unless a note says otherwise. A layer's band edges are calculated apart, in the same functional on a k-mesh, and lined up by the potential at its inner atoms. They are the bulk material's, and lack a thin layer's confinement, though a monolayer's are those of the lone sheet. A crystal's have r²SCAN's shift from spin–orbit coupling, which nothing else has, and a glass's lie in the tails of its bands. Against 10 measured activation energies of H₂'s reaction with dangling bonds and of the H's loss, with zero-point terms, HSE06 was 0.35 eV off on average (16% of their size). That missed our marks, but beat predicting no change between like cases. The others' mean misses were: HISS 0.36 eV (17%), r²SCAN 0.39 eV (18%). At the Si and Ge of a channel, its barriers counted from H₂ in the gas were on average 0.33 eV too low (21%), and its energies to free an H atom 0.48 eV too high (18%). Some of the measured barriers count from H₂ dissolved in the oxide, which could move that first error by 0.1 eV (6%) either way. Those are all in Si, SiGe, SiC or SiO₂, and no other material's, passivant's or step's energy was checked. r²SCAN's anharmonic X–H stretches were on average 2.6% from 12 measured ones, some of them on free surfaces. That failed our check, as it did no better between like cases than predicting no change. Against 10 measured levels of dangling bonds at Si and SiC under SiO₂, HSE06 was 0.58 eV off on average (28% of the gap). That failed our check, as it did no better between like cases than predicting no change. On Si its +1/0 levels were on average 0.31 eV too low (28%), and its 0/−1 levels 0.13 eV too high (12%). On SiC those of a C adatom over a second-layer C, which may not be the measured centre, were 2.01 eV too high (62%). Against 46 measured levels of main-group defects in bulk crystals, placed in the middle of such stacks' channels, HSE06 gave a value for 43, and was 0.13 eV off on average (7% of the gap). That missed our marks, but beat predicting no change between like cases. Against 24 measured levels of transition metals placed likewise, HSE06 was 0.18 eV off on average (13% of the gap). That passed our check. Against 9 measured levels in insulators, which are less surely assigned, HSE06 gave a value for 7, and was 0.54 eV off on average (8% of the insulator's calculated gap), mostly too low. That missed our marks, but beat predicting no change between like cases. Against 36 measured valence offsets at insulators, HSE06 was 0.73 eV off on average (36% of their size), mostly too low. That missed our marks, but beat predicting no change between like cases. HSE06's isotropic hyperfine couplings were a median of 22% from 9 measured ones. That missed our marks, but beat predicting no change between like cases."], "members": [{"member": "at a depth of 0.5 Å (O257, which was bonded to one Ga, one Hf and one Zn)", "note": "In HSE06 these two charges are never the lowest together. In HSE06's charge +6, +5, +4, +3, +2 and +1 the passivant isn't bonded to N261, as it is in the rest. A level between the two sorts moves the passivant, which may have a barrier. Bare: In HSE06 these atoms have left their sites in the clean stack, by up to 3.3 Å: in charge +5, +4 and +3, N261, Ga11 and O201; in charge +2, O201 and O210; in charge −1, Ga11 and Zn51. The energies and levels of such a charge include that rearrangement. Bare: In HSE06's charge +5 and +4 the stack has rebonded well beyond the defect, and an atom over 5 Å away has moved by over 1 Å. Its energy and levels include that rearrangement. With the passivant: In r²SCAN charge +4 lies 0.38 eV lower, by its relaxation alone, once the defect has moved to a site nearby, which isn't counted here. With the passivant: In HSE06 these atoms have left their sites in the clean stack, by up to 3.3 Å: in charge +6, +5 and +4, N261, Ga11 and O201; in charge +3 and +2, O201. The energies and levels of such a charge include that rearrangement. "}, {"member": "at a depth of 2.6 Å (O114, which was bonded to three In and one Zn)", "note": "In HSE06's charge +6, +5, +4, +3 and +1 the passivant isn't bonded to N261, as it is in the rest. A level between the two sorts moves the passivant, which may have a barrier. Bare: In HSE06 these atoms have left their sites in the clean stack, by up to 3.1 Å: in charge +5, N261, O113, O121, O209 and O250; in charge +4 and +3, N261, O113, O121 and O209; in charge +2, O209; in charge +1, N261. The energies and levels of such a charge include that rearrangement. Bare: In HSE06's charge +5, +4 and +3 the stack has rebonded well beyond the defect, and an atom over 5 Å away has moved by over 1 Å. Its energy and levels include that rearrangement. With the passivant: In r²SCAN charge +5 lies 0.35 eV lower, by its relaxation alone, once the defect has moved to a site nearby, which isn't counted here. With the passivant: In HSE06 these atoms have left their sites in the clean stack, by up to 2.2 Å: in charge +6, N261, O113, O121, O209 and O250; in charge +5 and +4, N261, O113, O121 and O209; in charge +3, N261, O121, O209 and O250; in charge +2, O121, O209 and O250. The energies and levels of such a charge include that rearrangement. With the passivant: In charge +1 the atoms ended in different forms in HSE06 and r²SCAN, so part of their difference is one of structure. With the passivant: In HSE06's charge +2 the stack has rebonded well beyond the defect, and an atom over 5 Å away has moved by over 1 Å. Its energy and levels include that rearrangement. "}, {"member": "at a depth of 6.4 Å (O65, which was bonded to two In, one Ga and one Zn)", "note": "In HSE06's charge +6, +5, +4, +3, +2 and +1 the passivant isn't bonded to N261, as it is in the rest. A level between the two sorts moves the passivant, which may have a barrier. Bare: In HSE06 these atoms have left their sites in the clean stack, by up to 2.3 Å: in charge +5 and +4, N261 and O121; in charge +3, +2 and +1, N261. The energies and levels of such a charge include that rearrangement. With the passivant: In HSE06 these atoms have left their sites in the clean stack, by up to 2.3 Å: in charge +6 and +5, N261 and O121; in charge +4 and +2, Zn56 and O83; in charge +3, N261. The energies and levels of such a charge include that rearrangement. With the passivant: In charge +1 the atoms ended in different forms in HSE06 and r²SCAN, so part of their difference is one of structure. ", "TASK": 0.0}]}, {"quantity": "the level +5/+4 with the passivant, in eV over the valence edge of amorphous In₃GaZn₂O₈", "methods_and_checks": ["Plane-wave PAW DFT, with waves that fade out about a cutoff of 510 eV and end at 561, the one k-point (¼, ¼, ¼) and 0.01 eV of Gaussian smearing. The meta-GGA r²SCAN and the screened hybrid HSE06 each relaxed all the atoms, at a fixed lattice. The learned potential PET-MAD proposed the forms. Each defect is in its lowest held charge, and a group such as OH is whole unless a note says otherwise. A layer's band edges are calculated apart, in the same functional on a k-mesh, and lined up by the potential at its inner atoms. They are the bulk material's, and lack a thin layer's confinement, though a monolayer's are those of the lone sheet. A crystal's have r²SCAN's shift from spin–orbit coupling, which nothing else has, and a glass's lie in the tails of its bands. Against 10 measured activation energies of H₂'s reaction with dangling bonds and of the H's loss, with zero-point terms, HSE06 was 0.35 eV off on average (16% of their size). That missed our marks, but beat predicting no change between like cases. The others' mean misses were: HISS 0.36 eV (17%), r²SCAN 0.39 eV (18%). At the Si and Ge of a channel, its barriers counted from H₂ in the gas were on average 0.33 eV too low (21%), and its energies to free an H atom 0.48 eV too high (18%). Some of the measured barriers count from H₂ dissolved in the oxide, which could move that first error by 0.1 eV (6%) either way. Those are all in Si, SiGe, SiC or SiO₂, and no other material's, passivant's or step's energy was checked. r²SCAN's anharmonic X–H stretches were on average 2.6% from 12 measured ones, some of them on free surfaces. That failed our check, as it did no better between like cases than predicting no change. Against 10 measured levels of dangling bonds at Si and SiC under SiO₂, HSE06 was 0.58 eV off on average (28% of the gap). That failed our check, as it did no better between like cases than predicting no change. On Si its +1/0 levels were on average 0.31 eV too low (28%), and its 0/−1 levels 0.13 eV too high (12%). On SiC those of a C adatom over a second-layer C, which may not be the measured centre, were 2.01 eV too high (62%). Against 46 measured levels of main-group defects in bulk crystals, placed in the middle of such stacks' channels, HSE06 gave a value for 43, and was 0.13 eV off on average (7% of the gap). That missed our marks, but beat predicting no change between like cases. Against 24 measured levels of transition metals placed likewise, HSE06 was 0.18 eV off on average (13% of the gap). That passed our check. Against 9 measured levels in insulators, which are less surely assigned, HSE06 gave a value for 7, and was 0.54 eV off on average (8% of the insulator's calculated gap), mostly too low. That missed our marks, but beat predicting no change between like cases. Against 36 measured valence offsets at insulators, HSE06 was 0.73 eV off on average (36% of their size), mostly too low. That missed our marks, but beat predicting no change between like cases. HSE06's isotropic hyperfine couplings were a median of 22% from 9 measured ones. That missed our marks, but beat predicting no change between like cases."], "members": [{"member": "at a depth of 0.5 Å (O257, which was bonded to one Ga, one Hf and one Zn)", "note": "In HSE06 these two charges are never the lowest together. In HSE06's charge +6, +5, +4, +3, +2 and +1 the passivant isn't bonded to N261, as it is in the rest. A level between the two sorts moves the passivant, which may have a barrier. Bare: In HSE06 these atoms have left their sites in the clean stack, by up to 3.3 Å: in charge +5, +4 and +3, N261, Ga11 and O201; in charge +2, O201 and O210; in charge −1, Ga11 and Zn51. The energies and levels of such a charge include that rearrangement. Bare: In HSE06's charge +5 and +4 the stack has rebonded well beyond the defect, and an atom over 5 Å away has moved by over 1 Å. Its energy and levels include that rearrangement. With the passivant: In r²SCAN charge +4 lies 0.38 eV lower, by its relaxation alone, once the defect has moved to a site nearby, which isn't counted here. With the passivant: In HSE06 these atoms have left their sites in the clean stack, by up to 3.3 Å: in charge +6, +5 and +4, N261, Ga11 and O201; in charge +3 and +2, O201. The energies and levels of such a charge include that rearrangement. "}, {"member": "at a depth of 2.6 Å (O114, which was bonded to three In and one Zn)", "note": "In HSE06 these two charges are never the lowest together. In HSE06's charge +6, +5, +4, +3 and +1 the passivant isn't bonded to N261, as it is in the rest. A level between the two sorts moves the passivant, which may have a barrier. Bare: In HSE06 these atoms have left their sites in the clean stack, by up to 3.1 Å: in charge +5, N261, O113, O121, O209 and O250; in charge +4 and +3, N261, O113, O121 and O209; in charge +2, O209; in charge +1, N261. The energies and levels of such a charge include that rearrangement. Bare: In HSE06's charge +5, +4 and +3 the stack has rebonded well beyond the defect, and an atom over 5 Å away has moved by over 1 Å. Its energy and levels include that rearrangement. With the passivant: In r²SCAN charge +5 lies 0.35 eV lower, by its relaxation alone, once the defect has moved to a site nearby, which isn't counted here. With the passivant: In HSE06 these atoms have left their sites in the clean stack, by up to 2.2 Å: in charge +6, N261, O113, O121, O209 and O250; in charge +5 and +4, N261, O113, O121 and O209; in charge +3, N261, O121, O209 and O250; in charge +2, O121, O209 and O250. The energies and levels of such a charge include that rearrangement. With the passivant: In charge +1 the atoms ended in different forms in HSE06 and r²SCAN, so part of their difference is one of structure. With the passivant: In HSE06's charge +2 the stack has rebonded well beyond the defect, and an atom over 5 Å away has moved by over 1 Å. Its energy and levels include that rearrangement. "}, {"member": "at a depth of 6.4 Å (O65, which was bonded to two In, one Ga and one Zn)", "note": "In HSE06's charge +6, +5, +4, +3, +2 and +1 the passivant isn't bonded to N261, as it is in the rest. A level between the two sorts moves the passivant, which may have a barrier. Bare: In HSE06 these atoms have left their sites in the clean stack, by up to 2.3 Å: in charge +5 and +4, N261 and O121; in charge +3, +2 and +1, N261. The energies and levels of such a charge include that rearrangement. With the passivant: In HSE06 these atoms have left their sites in the clean stack, by up to 2.3 Å: in charge +6 and +5, N261 and O121; in charge +4 and +2, Zn56 and O83; in charge +3, N261. The energies and levels of such a charge include that rearrangement. With the passivant: In charge +1 the atoms ended in different forms in HSE06 and r²SCAN, so part of their difference is one of structure. "}]}, {"quantity": "the level +4/+3 with the passivant, in eV over the valence edge of amorphous In₃GaZn₂O₈", "methods_and_checks": ["Plane-wave PAW DFT, with waves that fade out about a cutoff of 510 eV and end at 561, the one k-point (¼, ¼, ¼) and 0.01 eV of Gaussian smearing. The meta-GGA r²SCAN and the screened hybrid HSE06 each relaxed all the atoms, at a fixed lattice. The learned potential PET-MAD proposed the forms. Each defect is in its lowest held charge, and a group such as OH is whole unless a note says otherwise. A layer's band edges are calculated apart, in the same functional on a k-mesh, and lined up by the potential at its inner atoms. They are the bulk material's, and lack a thin layer's confinement, though a monolayer's are those of the lone sheet. A crystal's have r²SCAN's shift from spin–orbit coupling, which nothing else has, and a glass's lie in the tails of its bands. Against 10 measured activation energies of H₂'s reaction with dangling bonds and of the H's loss, with zero-point terms, HSE06 was 0.35 eV off on average (16% of their size). That missed our marks, but beat predicting no change between like cases. The others' mean misses were: HISS 0.36 eV (17%), r²SCAN 0.39 eV (18%). At the Si and Ge of a channel, its barriers counted from H₂ in the gas were on average 0.33 eV too low (21%), and its energies to free an H atom 0.48 eV too high (18%). Some of the measured barriers count from H₂ dissolved in the oxide, which could move that first error by 0.1 eV (6%) either way. Those are all in Si, SiGe, SiC or SiO₂, and no other material's, passivant's or step's energy was checked. r²SCAN's anharmonic X–H stretches were on average 2.6% from 12 measured ones, some of them on free surfaces. That failed our check, as it did no better between like cases than predicting no change. Against 10 measured levels of dangling bonds at Si and SiC under SiO₂, HSE06 was 0.58 eV off on average (28% of the gap). That failed our check, as it did no better between like cases than predicting no change. On Si its +1/0 levels were on average 0.31 eV too low (28%), and its 0/−1 levels 0.13 eV too high (12%). On SiC those of a C adatom over a second-layer C, which may not be the measured centre, were 2.01 eV too high (62%). Against 46 measured levels of main-group defects in bulk crystals, placed in the middle of such stacks' channels, HSE06 gave a value for 43, and was 0.13 eV off on average (7% of the gap). That missed our marks, but beat predicting no change between like cases. Against 24 measured levels of transition metals placed likewise, HSE06 was 0.18 eV off on average (13% of the gap). That passed our check. Against 9 measured levels in insulators, which are less surely assigned, HSE06 gave a value for 7, and was 0.54 eV off on average (8% of the insulator's calculated gap), mostly too low. That missed our marks, but beat predicting no change between like cases. Against 36 measured valence offsets at insulators, HSE06 was 0.73 eV off on average (36% of their size), mostly too low. That missed our marks, but beat predicting no change between like cases. HSE06's isotropic hyperfine couplings were a median of 22% from 9 measured ones. That missed our marks, but beat predicting no change between like cases."], "members": [{"member": "at a depth of 0.5 Å (O257, which was bonded to one Ga, one Hf and one Zn)", "note": "In HSE06 these two charges are never the lowest together. In HSE06's charge +6, +5, +4, +3, +2 and +1 the passivant isn't bonded to N261, as it is in the rest. A level between the two sorts moves the passivant, which may have a barrier. Bare: In HSE06 these atoms have left their sites in the clean stack, by up to 3.3 Å: in charge +5, +4 and +3, N261, Ga11 and O201; in charge +2, O201 and O210; in charge −1, Ga11 and Zn51. The energies and levels of such a charge include that rearrangement. Bare: In HSE06's charge +5 and +4 the stack has rebonded well beyond the defect, and an atom over 5 Å away has moved by over 1 Å. Its energy and levels include that rearrangement. With the passivant: In r²SCAN charge +4 lies 0.38 eV lower, by its relaxation alone, once the defect has moved to a site nearby, which isn't counted here. With the passivant: In HSE06 these atoms have left their sites in the clean stack, by up to 3.3 Å: in charge +6, +5 and +4, N261, Ga11 and O201; in charge +3 and +2, O201. The energies and levels of such a charge include that rearrangement. ", "HSE06": 1.72, "HISS": 2.23, "TASK": 1.36, "r²SCAN": 0.87}, {"member": "at a depth of 2.6 Å (O114, which was bonded to three In and one Zn)", "note": "In HSE06 these two charges are never the lowest together. In HSE06's charge +6, +5, +4, +3 and +1 the passivant isn't bonded to N261, as it is in the rest. A level between the two sorts moves the passivant, which may have a barrier. Bare: In HSE06 these atoms have left their sites in the clean stack, by up to 3.1 Å: in charge +5, N261, O113, O121, O209 and O250; in charge +4 and +3, N261, O113, O121 and O209; in charge +2, O209; in charge +1, N261. The energies and levels of such a charge include that rearrangement. Bare: In HSE06's charge +5, +4 and +3 the stack has rebonded well beyond the defect, and an atom over 5 Å away has moved by over 1 Å. Its energy and levels include that rearrangement. With the passivant: In r²SCAN charge +5 lies 0.35 eV lower, by its relaxation alone, once the defect has moved to a site nearby, which isn't counted here. With the passivant: In HSE06 these atoms have left their sites in the clean stack, by up to 2.2 Å: in charge +6, N261, O113, O121, O209 and O250; in charge +5 and +4, N261, O113, O121 and O209; in charge +3, N261, O121, O209 and O250; in charge +2, O121, O209 and O250. The energies and levels of such a charge include that rearrangement. With the passivant: In charge +1 the atoms ended in different forms in HSE06 and r²SCAN, so part of their difference is one of structure. With the passivant: In HSE06's charge +2 the stack has rebonded well beyond the defect, and an atom over 5 Å away has moved by over 1 Å. Its energy and levels include that rearrangement. ", "HISS": 1.98, "TASK": 0.67, "r²SCAN": 0.63}, {"member": "at a depth of 6.4 Å (O65, which was bonded to two In, one Ga and one Zn)", "note": "In HSE06's charge +6, +5, +4, +3, +2 and +1 the passivant isn't bonded to N261, as it is in the rest. A level between the two sorts moves the passivant, which may have a barrier. Bare: In HSE06 these atoms have left their sites in the clean stack, by up to 2.3 Å: in charge +5 and +4, N261 and O121; in charge +3, +2 and +1, N261. The energies and levels of such a charge include that rearrangement. With the passivant: In HSE06 these atoms have left their sites in the clean stack, by up to 2.3 Å: in charge +6 and +5, N261 and O121; in charge +4 and +2, Zn56 and O83; in charge +3, N261. The energies and levels of such a charge include that rearrangement. With the passivant: In charge +1 the atoms ended in different forms in HSE06 and r²SCAN, so part of their difference is one of structure. ", "HSE06": 1.1, "HISS": 1.65, "TASK": 0.63}]}, {"quantity": "the level +3/+2 with the passivant, in eV over the valence edge of amorphous In₃GaZn₂O₈", "methods_and_checks": ["Plane-wave PAW DFT, with waves that fade out about a cutoff of 510 eV and end at 561, the one k-point (¼, ¼, ¼) and 0.01 eV of Gaussian smearing. The meta-GGA r²SCAN and the screened hybrid HSE06 each relaxed all the atoms, at a fixed lattice. The learned potential PET-MAD proposed the forms. Each defect is in its lowest held charge, and a group such as OH is whole unless a note says otherwise. A layer's band edges are calculated apart, in the same functional on a k-mesh, and lined up by the potential at its inner atoms. They are the bulk material's, and lack a thin layer's confinement, though a monolayer's are those of the lone sheet. A crystal's have r²SCAN's shift from spin–orbit coupling, which nothing else has, and a glass's lie in the tails of its bands. Against 10 measured activation energies of H₂'s reaction with dangling bonds and of the H's loss, with zero-point terms, HSE06 was 0.35 eV off on average (16% of their size). That missed our marks, but beat predicting no change between like cases. The others' mean misses were: HISS 0.36 eV (17%), r²SCAN 0.39 eV (18%). At the Si and Ge of a channel, its barriers counted from H₂ in the gas were on average 0.33 eV too low (21%), and its energies to free an H atom 0.48 eV too high (18%). Some of the measured barriers count from H₂ dissolved in the oxide, which could move that first error by 0.1 eV (6%) either way. Those are all in Si, SiGe, SiC or SiO₂, and no other material's, passivant's or step's energy was checked. r²SCAN's anharmonic X–H stretches were on average 2.6% from 12 measured ones, some of them on free surfaces. That failed our check, as it did no better between like cases than predicting no change. Against 10 measured levels of dangling bonds at Si and SiC under SiO₂, HSE06 was 0.58 eV off on average (28% of the gap). That failed our check, as it did no better between like cases than predicting no change. On Si its +1/0 levels were on average 0.31 eV too low (28%), and its 0/−1 levels 0.13 eV too high (12%). On SiC those of a C adatom over a second-layer C, which may not be the measured centre, were 2.01 eV too high (62%). Against 46 measured levels of main-group defects in bulk crystals, placed in the middle of such stacks' channels, HSE06 gave a value for 43, and was 0.13 eV off on average (7% of the gap). That missed our marks, but beat predicting no change between like cases. Against 24 measured levels of transition metals placed likewise, HSE06 was 0.18 eV off on average (13% of the gap). That passed our check. Against 9 measured levels in insulators, which are less surely assigned, HSE06 gave a value for 7, and was 0.54 eV off on average (8% of the insulator's calculated gap), mostly too low. That missed our marks, but beat predicting no change between like cases. Against 36 measured valence offsets at insulators, HSE06 was 0.73 eV off on average (36% of their size), mostly too low. That missed our marks, but beat predicting no change between like cases. HSE06's isotropic hyperfine couplings were a median of 22% from 9 measured ones. That missed our marks, but beat predicting no change between like cases."], "members": [{"member": "at a depth of 0.5 Å (O257, which was bonded to one Ga, one Hf and one Zn)", "note": "In HSE06 these two charges are never the lowest together. In HSE06's charge +6, +5, +4, +3, +2 and +1 the passivant isn't bonded to N261, as it is in the rest. A level between the two sorts moves the passivant, which may have a barrier. Bare: In HSE06 these atoms have left their sites in the clean stack, by up to 3.3 Å: in charge +5, +4 and +3, N261, Ga11 and O201; in charge +2, O201 and O210; in charge −1, Ga11 and Zn51. The energies and levels of such a charge include that rearrangement. Bare: In HSE06's charge +5 and +4 the stack has rebonded well beyond the defect, and an atom over 5 Å away has moved by over 1 Å. Its energy and levels include that rearrangement. With the passivant: In r²SCAN charge +4 lies 0.38 eV lower, by its relaxation alone, once the defect has moved to a site nearby, which isn't counted here. With the passivant: In HSE06 these atoms have left their sites in the clean stack, by up to 3.3 Å: in charge +6, +5 and +4, N261, Ga11 and O201; in charge +3 and +2, O201. The energies and levels of such a charge include that rearrangement. ", "HSE06": 1.28, "HISS": 1.79, "TASK": 0.54, "r²SCAN": 0.4}, {"member": "at a depth of 2.6 Å (O114, which was bonded to three In and one Zn)", "note": "In HSE06 these two charges are never the lowest together. In HSE06's charge +6, +5, +4, +3 and +1 the passivant isn't bonded to N261, as it is in the rest. A level between the two sorts moves the passivant, which may have a barrier. Bare: In HSE06 these atoms have left their sites in the clean stack, by up to 3.1 Å: in charge +5, N261, O113, O121, O209 and O250; in charge +4 and +3, N261, O113, O121 and O209; in charge +2, O209; in charge +1, N261. The energies and levels of such a charge include that rearrangement. Bare: In HSE06's charge +5, +4 and +3 the stack has rebonded well beyond the defect, and an atom over 5 Å away has moved by over 1 Å. Its energy and levels include that rearrangement. With the passivant: In r²SCAN charge +5 lies 0.35 eV lower, by its relaxation alone, once the defect has moved to a site nearby, which isn't counted here. With the passivant: In HSE06 these atoms have left their sites in the clean stack, by up to 2.2 Å: in charge +6, N261, O113, O121, O209 and O250; in charge +5 and +4, N261, O113, O121 and O209; in charge +3, N261, O121, O209 and O250; in charge +2, O121, O209 and O250. The energies and levels of such a charge include that rearrangement. With the passivant: In charge +1 the atoms ended in different forms in HSE06 and r²SCAN, so part of their difference is one of structure. With the passivant: In HSE06's charge +2 the stack has rebonded well beyond the defect, and an atom over 5 Å away has moved by over 1 Å. Its energy and levels include that rearrangement. ", "HSE06": 1.51, "HISS": 2.0, "TASK": 0.56, "r²SCAN": 0.65}, {"member": "at a depth of 6.4 Å (O65, which was bonded to two In, one Ga and one Zn)", "note": "In HSE06 these two charges are never the lowest together. In HSE06's charge +6, +5, +4, +3, +2 and +1 the passivant isn't bonded to N261, as it is in the rest. A level between the two sorts moves the passivant, which may have a barrier. Bare: In HSE06 these atoms have left their sites in the clean stack, by up to 2.3 Å: in charge +5 and +4, N261 and O121; in charge +3, +2 and +1, N261. The energies and levels of such a charge include that rearrangement. With the passivant: In HSE06 these atoms have left their sites in the clean stack, by up to 2.3 Å: in charge +6 and +5, N261 and O121; in charge +4 and +2, Zn56 and O83; in charge +3, N261. The energies and levels of such a charge include that rearrangement. With the passivant: In charge +1 the atoms ended in different forms in HSE06 and r²SCAN, so part of their difference is one of structure. ", "HISS": 2.47, "TASK": 1.0, "r²SCAN": 1.07}]}, {"quantity": "the level +2/+1 with the passivant, in eV over the valence edge of amorphous In₃GaZn₂O₈", "methods_and_checks": ["Plane-wave PAW DFT, with waves that fade out about a cutoff of 510 eV and end at 561, the one k-point (¼, ¼, ¼) and 0.01 eV of Gaussian smearing. The meta-GGA r²SCAN and the screened hybrid HSE06 each relaxed all the atoms, at a fixed lattice. The learned potential PET-MAD proposed the forms. Each defect is in its lowest held charge, and a group such as OH is whole unless a note says otherwise. A layer's band edges are calculated apart, in the same functional on a k-mesh, and lined up by the potential at its inner atoms. They are the bulk material's, and lack a thin layer's confinement, though a monolayer's are those of the lone sheet. A crystal's have r²SCAN's shift from spin–orbit coupling, which nothing else has, and a glass's lie in the tails of its bands. Against 10 measured activation energies of H₂'s reaction with dangling bonds and of the H's loss, with zero-point terms, HSE06 was 0.35 eV off on average (16% of their size). That missed our marks, but beat predicting no change between like cases. The others' mean misses were: HISS 0.36 eV (17%), r²SCAN 0.39 eV (18%). At the Si and Ge of a channel, its barriers counted from H₂ in the gas were on average 0.33 eV too low (21%), and its energies to free an H atom 0.48 eV too high (18%). Some of the measured barriers count from H₂ dissolved in the oxide, which could move that first error by 0.1 eV (6%) either way. Those are all in Si, SiGe, SiC or SiO₂, and no other material's, passivant's or step's energy was checked. r²SCAN's anharmonic X–H stretches were on average 2.6% from 12 measured ones, some of them on free surfaces. That failed our check, as it did no better between like cases than predicting no change. Against 10 measured levels of dangling bonds at Si and SiC under SiO₂, HSE06 was 0.58 eV off on average (28% of the gap). That failed our check, as it did no better between like cases than predicting no change. On Si its +1/0 levels were on average 0.31 eV too low (28%), and its 0/−1 levels 0.13 eV too high (12%). On SiC those of a C adatom over a second-layer C, which may not be the measured centre, were 2.01 eV too high (62%). Against 46 measured levels of main-group defects in bulk crystals, placed in the middle of such stacks' channels, HSE06 gave a value for 43, and was 0.13 eV off on average (7% of the gap). That missed our marks, but beat predicting no change between like cases. Against 24 measured levels of transition metals placed likewise, HSE06 was 0.18 eV off on average (13% of the gap). That passed our check. Against 9 measured levels in insulators, which are less surely assigned, HSE06 gave a value for 7, and was 0.54 eV off on average (8% of the insulator's calculated gap), mostly too low. That missed our marks, but beat predicting no change between like cases. Against 36 measured valence offsets at insulators, HSE06 was 0.73 eV off on average (36% of their size), mostly too low. That missed our marks, but beat predicting no change between like cases. HSE06's isotropic hyperfine couplings were a median of 22% from 9 measured ones. That missed our marks, but beat predicting no change between like cases."], "members": [{"member": "at a depth of 0.5 Å (O257, which was bonded to one Ga, one Hf and one Zn)", "note": "In HSE06 these two charges are never the lowest together. In HSE06's charge +6, +5, +4, +3, +2 and +1 the passivant isn't bonded to N261, as it is in the rest. A level between the two sorts moves the passivant, which may have a barrier. Bare: In HSE06 these atoms have left their sites in the clean stack, by up to 3.3 Å: in charge +5, +4 and +3, N261, Ga11 and O201; in charge +2, O201 and O210; in charge −1, Ga11 and Zn51. The energies and levels of such a charge include that rearrangement. Bare: In HSE06's charge +5 and +4 the stack has rebonded well beyond the defect, and an atom over 5 Å away has moved by over 1 Å. Its energy and levels include that rearrangement. With the passivant: In r²SCAN charge +4 lies 0.38 eV lower, by its relaxation alone, once the defect has moved to a site nearby, which isn't counted here. With the passivant: In HSE06 these atoms have left their sites in the clean stack, by up to 3.3 Å: in charge +6, +5 and +4, N261, Ga11 and O201; in charge +3 and +2, O201. The energies and levels of such a charge include that rearrangement. ", "HSE06": 1.08, "HISS": 1.46, "TASK": -0.11, "r²SCAN": 0.01}, {"member": "at a depth of 2.6 Å (O114, which was bonded to three In and one Zn)", "note": "In HSE06 these two charges are never the lowest together. In HSE06's charge +6, +5, +4, +3 and +1 the passivant isn't bonded to N261, as it is in the rest. A level between the two sorts moves the passivant, which may have a barrier. Bare: In HSE06 these atoms have left their sites in the clean stack, by up to 3.1 Å: in charge +5, N261, O113, O121, O209 and O250; in charge +4 and +3, N261, O113, O121 and O209; in charge +2, O209; in charge +1, N261. The energies and levels of such a charge include that rearrangement. Bare: In HSE06's charge +5, +4 and +3 the stack has rebonded well beyond the defect, and an atom over 5 Å away has moved by over 1 Å. Its energy and levels include that rearrangement. With the passivant: In r²SCAN charge +5 lies 0.35 eV lower, by its relaxation alone, once the defect has moved to a site nearby, which isn't counted here. With the passivant: In HSE06 these atoms have left their sites in the clean stack, by up to 2.2 Å: in charge +6, N261, O113, O121, O209 and O250; in charge +5 and +4, N261, O113, O121 and O209; in charge +3, N261, O121, O209 and O250; in charge +2, O121, O209 and O250. The energies and levels of such a charge include that rearrangement. With the passivant: In charge +1 the atoms ended in different forms in HSE06 and r²SCAN, so part of their difference is one of structure. With the passivant: In HSE06's charge +2 the stack has rebonded well beyond the defect, and an atom over 5 Å away has moved by over 1 Å. Its energy and levels include that rearrangement. "}, {"member": "at a depth of 6.4 Å (O65, which was bonded to two In, one Ga and one Zn)", "note": "In HSE06 these two charges are never the lowest together. In HSE06's charge +6, +5, +4, +3, +2 and +1 the passivant isn't bonded to N261, as it is in the rest. A level between the two sorts moves the passivant, which may have a barrier. Bare: In HSE06 these atoms have left their sites in the clean stack, by up to 2.3 Å: in charge +5 and +4, N261 and O121; in charge +3, +2 and +1, N261. The energies and levels of such a charge include that rearrangement. With the passivant: In HSE06 these atoms have left their sites in the clean stack, by up to 2.3 Å: in charge +6 and +5, N261 and O121; in charge +4 and +2, Zn56 and O83; in charge +3, N261. The energies and levels of such a charge include that rearrangement. With the passivant: In charge +1 the atoms ended in different forms in HSE06 and r²SCAN, so part of their difference is one of structure. ", "HSE06": 1.73, "TASK": 0.23, "r²SCAN": 0.49}]}, {"quantity": "the level +1/0 with the passivant, in eV over the valence edge of amorphous In₃GaZn₂O₈", "methods_and_checks": ["Plane-wave PAW DFT, with waves that fade out about a cutoff of 510 eV and end at 561, the one k-point (¼, ¼, ¼) and 0.01 eV of Gaussian smearing. The meta-GGA r²SCAN and the screened hybrid HSE06 each relaxed all the atoms, at a fixed lattice. The learned potential PET-MAD proposed the forms. Each defect is in its lowest held charge, and a group such as OH is whole unless a note says otherwise. A layer's band edges are calculated apart, in the same functional on a k-mesh, and lined up by the potential at its inner atoms. They are the bulk material's, and lack a thin layer's confinement, though a monolayer's are those of the lone sheet. A crystal's have r²SCAN's shift from spin–orbit coupling, which nothing else has, and a glass's lie in the tails of its bands. Against 10 measured activation energies of H₂'s reaction with dangling bonds and of the H's loss, with zero-point terms, HSE06 was 0.35 eV off on average (16% of their size). That missed our marks, but beat predicting no change between like cases. The others' mean misses were: HISS 0.36 eV (17%), r²SCAN 0.39 eV (18%). At the Si and Ge of a channel, its barriers counted from H₂ in the gas were on average 0.33 eV too low (21%), and its energies to free an H atom 0.48 eV too high (18%). Some of the measured barriers count from H₂ dissolved in the oxide, which could move that first error by 0.1 eV (6%) either way. Those are all in Si, SiGe, SiC or SiO₂, and no other material's, passivant's or step's energy was checked. r²SCAN's anharmonic X–H stretches were on average 2.6% from 12 measured ones, some of them on free surfaces. That failed our check, as it did no better between like cases than predicting no change. Against 10 measured levels of dangling bonds at Si and SiC under SiO₂, HSE06 was 0.58 eV off on average (28% of the gap). That failed our check, as it did no better between like cases than predicting no change. On Si its +1/0 levels were on average 0.31 eV too low (28%), and its 0/−1 levels 0.13 eV too high (12%). On SiC those of a C adatom over a second-layer C, which may not be the measured centre, were 2.01 eV too high (62%). Against 46 measured levels of main-group defects in bulk crystals, placed in the middle of such stacks' channels, HSE06 gave a value for 43, and was 0.13 eV off on average (7% of the gap). That missed our marks, but beat predicting no change between like cases. Against 24 measured levels of transition metals placed likewise, HSE06 was 0.18 eV off on average (13% of the gap). That passed our check. Against 9 measured levels in insulators, which are less surely assigned, HSE06 gave a value for 7, and was 0.54 eV off on average (8% of the insulator's calculated gap), mostly too low. That missed our marks, but beat predicting no change between like cases. Against 36 measured valence offsets at insulators, HSE06 was 0.73 eV off on average (36% of their size), mostly too low. That missed our marks, but beat predicting no change between like cases. HSE06's isotropic hyperfine couplings were a median of 22% from 9 measured ones. That missed our marks, but beat predicting no change between like cases."], "members": [{"member": "at a depth of 0.5 Å (O257, which was bonded to one Ga, one Hf and one Zn)", "note": "In HSE06 these two charges are never the lowest together. In HSE06's charge +6, +5, +4, +3, +2 and +1 the passivant isn't bonded to N261, as it is in the rest. A level between the two sorts moves the passivant, which may have a barrier. Bare: In HSE06 these atoms have left their sites in the clean stack, by up to 3.3 Å: in charge +5, +4 and +3, N261, Ga11 and O201; in charge +2, O201 and O210; in charge −1, Ga11 and Zn51. The energies and levels of such a charge include that rearrangement. Bare: In HSE06's charge +5 and +4 the stack has rebonded well beyond the defect, and an atom over 5 Å away has moved by over 1 Å. Its energy and levels include that rearrangement. With the passivant: In r²SCAN charge +4 lies 0.38 eV lower, by its relaxation alone, once the defect has moved to a site nearby, which isn't counted here. With the passivant: In HSE06 these atoms have left their sites in the clean stack, by up to 3.3 Å: in charge +6, +5 and +4, N261, Ga11 and O201; in charge +3 and +2, O201. The energies and levels of such a charge include that rearrangement. ", "HSE06": 0.4, "HISS": 0.94, "TASK": -0.54, "r²SCAN": -0.41}, {"member": "at a depth of 2.6 Å (O114, which was bonded to three In and one Zn)", "note": "In HSE06 these two charges are never the lowest together. In HSE06's charge +6, +5, +4, +3 and +1 the passivant isn't bonded to N261, as it is in the rest. A level between the two sorts moves the passivant, which may have a barrier. Bare: In HSE06 these atoms have left their sites in the clean stack, by up to 3.1 Å: in charge +5, N261, O113, O121, O209 and O250; in charge +4 and +3, N261, O113, O121 and O209; in charge +2, O209; in charge +1, N261. The energies and levels of such a charge include that rearrangement. Bare: In HSE06's charge +5, +4 and +3 the stack has rebonded well beyond the defect, and an atom over 5 Å away has moved by over 1 Å. Its energy and levels include that rearrangement. With the passivant: In r²SCAN charge +5 lies 0.35 eV lower, by its relaxation alone, once the defect has moved to a site nearby, which isn't counted here. With the passivant: In HSE06 these atoms have left their sites in the clean stack, by up to 2.2 Å: in charge +6, N261, O113, O121, O209 and O250; in charge +5 and +4, N261, O113, O121 and O209; in charge +3, N261, O121, O209 and O250; in charge +2, O121, O209 and O250. The energies and levels of such a charge include that rearrangement. With the passivant: In charge +1 the atoms ended in different forms in HSE06 and r²SCAN, so part of their difference is one of structure. With the passivant: In HSE06's charge +2 the stack has rebonded well beyond the defect, and an atom over 5 Å away has moved by over 1 Å. Its energy and levels include that rearrangement. ", "HSE06": 0.71, "HISS": 1.34, "TASK": -0.58}, {"member": "at a depth of 6.4 Å (O65, which was bonded to two In, one Ga and one Zn)", "note": "In HSE06 these two charges are never the lowest together. In HSE06's charge +6, +5, +4, +3, +2 and +1 the passivant isn't bonded to N261, as it is in the rest. A level between the two sorts moves the passivant, which may have a barrier. Bare: In HSE06 these atoms have left their sites in the clean stack, by up to 2.3 Å: in charge +5 and +4, N261 and O121; in charge +3, +2 and +1, N261. The energies and levels of such a charge include that rearrangement. With the passivant: In HSE06 these atoms have left their sites in the clean stack, by up to 2.3 Å: in charge +6 and +5, N261 and O121; in charge +4 and +2, Zn56 and O83; in charge +3, N261. The energies and levels of such a charge include that rearrangement. With the passivant: In charge +1 the atoms ended in different forms in HSE06 and r²SCAN, so part of their difference is one of structure. ", "HSE06": 0.94, "HISS": 1.56, "TASK": -0.12, "r²SCAN": 0.08}]}]}